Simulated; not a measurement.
{"formula": "CsRb2KBr4", "space_group": "P2/m", "property": "spin–orbit splittings at the band edges", "method": {"name": "r²SCAN with spin–orbit coupling", "program": "dft", "known_error": "In our tests on 11 semiconductors with no atom heavier than tellurium, r²SCAN's split-off energies were typically 5% under the measured ones (in Carrier and Wei, arXiv:cond-mat/0403409), while its gaps are usually too narrow, and its spin splittings have had only one test against measurement (Sakano et al., arXiv:1205.3005)."}, "notes": ["The bands, and so the gap, were made self-consistent with spin–orbit coupling, with no atom moved.", "The crystal has an inversion, which with time reversal keeps every level twofold, so no band's spins are split.", "The remaining notes are on the crystal's structure and ground state.", "The gap of a halide in r²SCAN+rVV10 is typically 25 to 35% too narrow, by our tests."], "caution": "Some of these results are doubtful; see the notes after them.", "values": {"r²SCAN_gap_without_the_coupling_eV": 4.92, "r²SCAN_gap_with_the_coupling_eV": 4.76, "valence_top_at": "Γ", "conduction_bottom_at": "Γ", "valence_spin_splitting_meV": 0, "valence_spin_splitting_coefficient_α_eV_Å": 0, "conduction_spin_splitting_meV": 0, "conduction_spin_splitting_coefficient_α_eV_Å": 0}, "structure": {"cell": {"a": 8.413, "b": 4.856, "c": 8.457, "beta": 109.36}, "sites": [["Cs", "1a", 0, 0, 0], ["Rb", "1e", 0.5, 0.5, 0], ["Rb", "1g", 0.5, 0, 0.5], ["K", "1f", 0, 0.5, 0.5], ["Br", "2m", 0.247, 0, 0.7367], ["Br", "2n", 0.2564, 0.5, 0.2655]], "relaxed_in": "r²SCAN+rVV10", "starting_structure": "a calculated one from the Alexandria database"}, "ground_state": {"method": "r²SCAN+rVV10", "program": "dft", "energy_above_hull_meV_per_atom": 26, "magnetic_order": "none"}, "notes_on_the_results": {"notes": ["Without the coupling, the valence edge at Γ has three levels within 24 meV. With it, the second pair of levels there lies 30 meV lower than the first, and the third 221 meV lower. The closest fit to one threefold level has a split-off energy of 206 meV. That doesn't count as a value, since without the coupling another level lies only 190 meV beyond them, and may be among those pairs.", "Without the coupling, the conduction edge isn't a threefold level that lies clear of the other bands, so it gets no split-off energy."]}, "run_times": {"this_property": ["r²SCAN single point, 2 runs (8 atoms): 7 s (32 k-points) and 19 s (120 k-points) on 4 vCPUs (Intel Xeon).", "r²SCAN single point with band energies, 2 runs (8 atoms, 32 k-points): 11 s (bands at 68 k-points) and 19 s (bands at 5 k-points) on 4 vCPUs (Intel Xeon).", "r²SCAN+SOC single point with band energies (8 atoms, 32 k-points, with a search for the band edges over many further k-points): 14 s on 16 vCPUs (Intel Xeon).", "Together these used 7.5 vCPU-minutes."]}}